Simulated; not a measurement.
{"formula": "CaAu3Sn2", "space_group": "C2/m", "property": "electric field gradients and quadrupole couplings", "method": {"name": "r²SCAN", "program": "dft", "known_error": "These runs use's own PAW data, which differ from the ground state's."}, "notes": ["The gradients are for atoms at rest. Vzz is the tensor's principal value of largest size. A coupling is the size of eQVzz/h, for the isotope's tabulated quadrupole moment Q (Stone, IAEA, INDC(NDS)-0833, 2021). A site's number counts its element's sites in the structure's order.", "Spin–orbit coupling is left out, which can move the gradients at and beside Au and Sn. In our tests it moved some heavy elements' by next to nothing, and Bi's in Bi₂Se₃ by over half."], "caution": "Some of these results are doubtful; see the notes after them.", "values": {"sites": {"Ca": {"Vzz_1e21_V_per_m2": 1.46, "asymmetry": 0.21, "isotope": "43Ca", "quadrupole_coupling_size_MHz": 1.44, "highest_NQR_line_MHz": 0.307}, "Au1": {"Vzz_1e21_V_per_m2": 16.2, "asymmetry": 0.19, "Vzz_axis": "towards a neighbouring Au", "isotope": "197Au", "quadrupole_coupling_size_MHz": 214, "highest_NQR_line_MHz": 108}, "Au2": {"Vzz_1e21_V_per_m2": -12.1, "asymmetry": 0.04, "Vzz_axis": "along its bonds to Au and Sn", "isotope": "197Au", "quadrupole_coupling_size_MHz": 160, "highest_NQR_line_MHz": 80.0}, "Au3": {"Vzz_1e21_V_per_m2": -8.65, "asymmetry": 0.01, "Vzz_axis": "at 22° to its shortest bond (to Sn)", "isotope": "197Au", "quadrupole_coupling_size_MHz": 114, "highest_NQR_line_MHz": 57.2}, "Sn1": {"Vzz_1e21_V_per_m2": -12.7, "asymmetry": 0.25}, "Sn2": {"Vzz_1e21_V_per_m2": 11.1, "asymmetry": 0.64}}}, "structure": {"cell": {"a": 17.119, "b": 4.679, "c": 6.871, "beta": 105.42}, "sites": [["Ca", "4i", 0.1208, 0, 0.1637], ["Au", "4i", 0.0674, 0, 0.6842], ["Au", "4i", 0.3083, 0, 0.0699], ["Au", "4i", 0.3627, 0, 0.5032], ["Sn", "4i", 0.2299, 0, 0.675], ["Sn", "4i", 0.4874, 0, 0.2094]], "relaxed_in": "r²SCAN", "starting_structure": "a calculated one from the Alexandria database"}, "ground_state": {"method": "r²SCAN", "program": "dft", "energy_above_hull_meV_per_atom": 24, "magnetic_order": "none"}, "notes_on_the_results": {"notes": ["By Löwdin's projections in the DFT code, Au1's d orbitals hold 9.69 electrons, and dxy + dx²−y² − (dxz + dyz)/2 − dz² is −0.07, with z along the axis of Vzz; Au2's d orbitals hold 9.71 electrons, and dxy + dx²−y² − (dxz + dyz)/2 − dz² is +0.05, with z along the axis of Vzz; Au3's d orbitals hold 9.66 electrons, and dxy + dx²−y² − (dxz + dyz)/2 − dz² is 0.00, with z along the axis of Vzz. These counts move charge from anions to cations, so they compare only between sites with like neighbours, and to about 0.03 electron. A positive imbalance makes Vzz more positive, but uneven p orbitals, which aren't counted, often outweigh it.", "The gradient at Au1, Au2 and Au3 is less sure than the known error says. Those of linear gold(I) were 11 to 38% too small, and those of square-planar gold(III) up to 1.9 mm/s off, most of all where the measured one is near zero.", "At Ca, Sn1 and Sn2, a coarser mesh of k-points may change the gradient by up to a quarter, or by 0.04 × 10²¹ V/m² where it is small."]}, "run_times": {"this_property": ["r²SCAN single point with electric field gradients (12 atoms, 768 k-points): 44 s on 16 vCPUs (Intel Xeon).", "r²SCAN single point with electric field gradients on a coarser k-mesh as a check (12 atoms, 405 k-points): 62 s on 4 vCPUs (Intel Xeon).", "r²SCAN single point (12 atoms, 405 k-points): 28 s on 16 vCPUs (AMD EPYC).", "Together these used 23 vCPU-minutes."]}}